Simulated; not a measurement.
{"formula": "Cs3NpSn2Te6", "space_group": "C2/m", "property": "Mössbauer parameters", "of": {"nucleus": "119Sn"}, "method": {"name": "r²SCAN+rVV10", "program": "dft", "known_error": "In our tests its isomer shifts missed 27 measured ones by 0.12 mm/s on average, and its splittings were typically a quarter off, and too large for tin(II)."}, "notes": ["The parameters are for atoms at rest. Velocities are for the γ ray of 23.87 keV. The splitting has the sign of eQVzz, for the excited level's tabulated quadrupole moment Q of −132 mb (Stone, IAEA, INDC(NDS)-0833, 2021).", "The hyperfine field rests on the calculated magnetic order, leaves out its orbital and dipolar parts, and isn't given as a value. At Sb in Pd₂MnSb it was 15% too large (Phys. Rev. C 13, OSTI 7362589).", "The isomer shift is against CaSnO₃ or SnO₂, from the density at the nucleus by a straight line that is fitted to the measured shifts of 27 sites. How well it ranks similar crystals hasn't been tested.", "Spin–orbit coupling is left out, which can move the gradients at and beside Np, Sn and Te. In our tests it moved some heavy elements' by next to nothing, and Bi's in Bi₂Se₃ by over half.", "The gradients are those of the magnetic state, whose order, uneven filling of the orbitals or slight distortion can give a site a gradient or an asymmetry that the structure's symmetry forbids.", "The remaining notes are on the crystal's structure and ground state.", "A partly filled 5f shell has several states in r²SCAN, and a calculation can end in one that is up to 0.1 eV per atom above the lowest, with another gap and another ranking of the magnetic orders. In our tests, r²SCAN's volumes for metals with moments on uranium, plutonium or americium ran from 6% too small to 15% too large.", "The ground state's moments on neptunium are the spins alone, without the orbital moments that spin–orbit coupling brings. The real moments on neptunium, and their order, may be quite different, and in many such metals they vanish.", "DFT can miss strong correlation in the 5f bands of neptunium, so the real states at the Fermi level may be quite different.", "r²SCAN+rVV10 can give a metal moments that are too large, or that the real one lacks, and can choose the wrong order."], "caution": "The crystal's structure or ground state is in some doubt; see the notes after the results.", "values": {"sites": {"Sn": {"isomer_shift_mm_per_s": 3.27, "quadrupole_splitting_mm_per_s": 0.09, "Vzz_1e21_V_per_m2": -1.02, "asymmetry": 0.19, "Vzz_axis": "at 53° to its shortest bond (to Te)", "contact_hyperfine_field_T": null}}}, "structure": {"cell": {"a": 7.919, "b": 13.708, "c": 9.162, "beta": 106.67}, "sites": [["Cs", "2a", 0, 0, 0], ["Cs", "4g", 0, 0.3284, 0], ["Np", "2d", 0, 0.5, 0.5], ["Sn", "4h", 0, 0.166, 0.5], ["Te", "4i", 0.2385, 0, 0.6898], ["Te", "8j", 0.2249, 0.3374, 0.6875]], "relaxed_in": "r²SCAN+rVV10", "starting_structure": "a calculated one from the Alexandria database"}, "ground_state": {"method": "r²SCAN+rVV10", "program": "dft", "energy_above_hull_meV_per_atom": 63, "magnetic_order": "antiferromagnetic", "kind_of_order_is_decided_in_this_method": false}, "notes_on_the_results": {"notes": ["At Sn the calculation gives a contact hyperfine field of size 43.3 T.", "By Löwdin's projections, Sn's valence shell holds 1.80 s and 1.93 p electrons, of which the p orbital along the axis of Vzz holds 0.66 electrons, and the two across it 0.64 each on average. These counts move charge from anions to cations, so they compare only between sites with like neighbours, and to about 0.03 electron. In our tests an imbalance of under 0.2 electron followed the gradient poorly. In a few test crystals an s electron was worth about +3.6 mm/s of shift, and a p electron −0.4.", "The remaining notes are on the crystal's structure and ground state.", "The magnetic order is undecided, since the lowest states are too close to rank with confidence."]}, "run_times": {"this_property": ["r²SCAN+rVV10 single point with electric field gradients, 2 runs (24 atoms, spin-polarised): 2.3 min (96 k-points) and 4.2 min (216 k-points) on 16 vCPUs (Intel Xeon).", "r²SCAN+rVV10 single point (24 atoms, 96 k-points, spin-polarised): 2.6 min on 16 vCPUs (Intel Xeon).", "Together these used 2.4 vCPU-hours."]}}